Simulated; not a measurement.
{"formula": "Zr9C2N4", "space_group": "P-3c1", "property": "electric field gradients and quadrupole couplings", "method": {"name": "r²SCAN", "program": "dft", "known_error": "In our tests on 74 crystals, none a known magnet or with a U, 83 quadrupole couplings lay typically 10% from the measured ones, but small ones can be far off, and in four salts with nearly degenerate d orbitals Fe's Mössbauer splittings were mostly 1.6 to 3 times too large."}, "notes": ["The gradients are for atoms at rest. Vzz is the tensor's principal value of largest size. A coupling is the size of eQVzz/h, for the isotope's tabulated quadrupole moment Q (Stone, IAEA, INDC(NDS)-0833, 2021). A site's number counts its element's sites in the structure's order.", "The gradients are those of the magnetic state, whose order, uneven filling of the orbitals or slight distortion can give a site a gradient or an asymmetry that the structure's symmetry forbids. Where it makes a site's atoms differ, the largest is given. An NQR line leaves out the hyperfine field of that order, which would split it."], "caution": "Some of these results are doubtful; see the notes after them.", "structure": {"cell": {"a": 5.683, "c": 15.853}, "sites": [["Zr", "6f", 0.3276, 0, 0.25], ["Zr", "12g", 0.0087, 0.3456, 0.9165], ["C", "4c", 0, 0, 0.1603], ["N", "4d", "1/3", "2/3", 0.0056], ["N", "4d", "1/3", "2/3", 0.3288]], "relaxed_in": "r²SCAN", "starting_structure": "a calculated one from the Alexandria database"}, "values": {"sites": {"Zr1": {"Vzz_1e21_V_per_m2": 7.83, "asymmetry": 0.46, "isotope": "91Zr", "quadrupole_coupling_size_MHz": 33.3, "highest_NQR_line_MHz": 9.62}, "Zr2": {"Vzz_1e21_V_per_m2": 8.94, "asymmetry": 0.73, "isotope": "91Zr", "quadrupole_coupling_size_MHz": 38.1, "highest_NQR_line_MHz": 10.5}, "C": {"Vzz_1e21_V_per_m2": 0.29, "asymmetry": 0.0}, "N1": {"Vzz_1e21_V_per_m2": -0.41, "asymmetry": 0.0, "Vzz_axis": "along c", "isotope": "14N", "quadrupole_coupling_size_MHz": 0.202, "highest_NQR_line_MHz": 0.151}, "N2": {"Vzz_1e21_V_per_m2": -0.31, "asymmetry": 0.0, "Vzz_axis": "along c", "isotope": "14N", "quadrupole_coupling_size_MHz": 0.153, "highest_NQR_line_MHz": 0.114}}}, "ground_state": {"method": "r²SCAN", "program": "dft", "energy_above_hull_meV_per_atom": 103, "magnetic_order": "ferromagnetic", "kind_of_order_is_decided_in_this_method": false}, "notes_on_the_results": {"notes": ["By Löwdin's projections, N1's p orbital along the axis of Vzz holds 1.40 electrons, and the two across it 1.40 each on average; N2's p orbital along the axis of Vzz holds 1.40 electrons, and the two across it 1.40 each on average. These counts move charge from anions to cations, so they compare only between sites with like neighbours, and to about 0.03 electron. In our tests an imbalance of under 0.2 electron followed the gradient poorly.", "At Zr1, Zr2 and C, a coarser mesh of k-points may change the gradient by up to a quarter, or by 0.04 × 10²¹ V/m² where it is small.", "The remaining notes are on the crystal's structure and ground state.", "DFT often gives a metal weak moments that the real one lacks, so this one's may not be real."]}, "run_times": {"this_property": ["r²SCAN single point with electric field gradients, 2 runs (30 atoms, spin-polarised): 53 s (243 k-points) and 59 s (144 k-points) on 16 vCPUs (AMD EPYC).", "r²SCAN single point (30 atoms, 243 k-points, spin-polarised): 64 s on 16 vCPUs (AMD EPYC).", "Together these used 47 vCPU-minutes."]}}